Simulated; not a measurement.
{"material": "amorphous Hf₆₄Zr₂₇Si₉ oxide", "family": "optical oxide films and glasses", "design": {"base": "Hf", "second": "Zr", "second_percent": 27, "third": "Si", "third_percent": 9, "fourth": null, "fourth_percent": 0}, "nominal_atomic_percent": {"Hf": 21.33, "O": 66.67, "Si": 3.0, "Zr": 9.0}, "method": "One cell of this glass, which learned potentials quenched from the melt and DFT then relaxed. One cell's values scatter about the glass's. Springs kept the hot anions from pairing. So fast a quench leaves more disorder than a real glass has, and the composition may really crystallise or unmix. VASP then calculated the cells in r²SCAN+rVV10 at one k-point, without spin. A cell counts as relaxed if no force is over 0.15 eV/Å. A learned potential proposes how the ions follow a strain or a field, and directions in which it slides are pinned. That can leave one cell's modulus a fifth too high. The moduli are Voigt's averages, an upper bound. Neighbours are counted within 1.32 times the cation's usual distance to its three nearest anions, and their means are over the cations. The mean bond length averages each kind of bond's median. The formation energy is from the elements' crystals and molecules, whose runs had their own cutoff and k-meshes, with no correction. The electrons' responses are plain r²SCAN's. The spectrum is of independent electrons on a finer mesh, with the empty bands raised by HSE06's shift. Tauc's line is fitted where α is 30,000 to 200,000 per cm, and no gap is given where it ends well below the cells' lowest transitions. The index is at 633 nm, from ε∞ in a finite field, with that spectrum's dispersion.", "check_against_measurements": {"summary": "Against measurements on dense films and bulk glasses of oxides and oxynitrides, this method's mean error, and its root-mean-square error in a change, were: density 1% low and 5% (45 cases); Young's modulus 18% low and 21% (29 cases); index 1% high and 3% (34 cases); dielectric constant κ 3% low and 37% (76 cases); Tauc gap 13% low and 23% (31 cases, and 1 with no value). Over amorphous materials of all sorts, they were 1% high and 2% for 50 bond lengths, and 1% high and 13% for 53 coordination numbers. No formation energy or thermal conductivity was compared.", "properties": {"density": {"bar": "met", "least_change_taken_as_resolved": "12%"}, "Young's modulus": {"bar": "missed, with an error in a change of 21% (23% among films), against a bar of 11% and 64% for predicting no change", "least_change_taken_as_resolved": "26%"}, "refractive index": {"bar": "missed, with an error in a change of 4.1% among films, against a bar of 3.5% and 19% for predicting no change", "least_change_taken_as_resolved": "7%"}, "dielectric constant κ": {"bar": "missed, with an error in a change of 37% (45% among films), against a bar of 15% and 90% for predicting no change", "least_change_taken_as_resolved": "57%"}, "Tauc gap": {"bar": "missed, with an error in a change of 23%, against a bar of 9% and 39% for predicting no change", "least_change_taken_as_resolved": "26%"}, "mean bond length": {"bar": "missed, with an error in a change of 2.7% among films, against a bar of 2% and 22% for predicting no change", "least_change_taken_as_resolved": "4%"}, "mean coordination number": {"bar": "missed, with an error in a change of 13% (15% among films), against a bar of 10% and 69% for predicting no change", "least_change_taken_as_resolved": "17%"}}}, "atoms_in_the_cell": {"Hf": 22, "O": 68, "Si": 3, "Zr": 9}, "density_g_per_cm3": 8.084, "youngs_modulus_gpa": 130.427, "mean_coordination": 6.265, "mean_bond_length_angstrom": 2.077, "formation_energy_ev_per_atom": -3.653, "static_dielectric_constant": 19.677, "refractive_index": 2.107, "tauc_gap_ev": 5.392, "bulk_modulus_gpa": 134.797, "shear_modulus_gpa": 48.713, "electronic_dielectric_constant": 4.309, "hse06_gap_between_levels_at_gamma_ev": 5.342, "failures": [], "structure_from_the_learned_potential": {"cubic_cell_side_angstrom": 10.71, "positions_angstrom": {"Hf": [[5.248, 5.373, 3.872], [6.357, 9.445, 7.662], [1.026, 5.718, 10.179], [0.933, 8.829, 7.705], [2.48, 0.834, 6.217], [3.877, 7.762, 9.263], [0.566, 5.77, 6.894], [9.238, 8.015, 9.988], [10.154, 7.548, 2.232], [6.19, 7.425, 1.596], [8.75, 4.306, 10.645], [0.913, 2.677, 8.279], [3.765, 4.195, 10.576], [3.533, 4.581, 6.883], [3.757, 0.816, 9.155], [6.523, 2.294, 0.714], [9.079, 0.613, 10.031], [8.474, 4.304, 6.163], [6.329, 3.292, 8.366], [0.992, 2.628, 1.212], [5.791, 1.63, 5.678], [2.157, 5.168, 3.34]], "O": [[6.565, 5.548, 2.241], [3.599, 10.429, 2.863], [5.269, 2.133, 9.701], [3.804, 6.1, 2.686], [9.898, 1.542, 8.393], [7.602, 2.502, 6.838], [4.854, 9.699, 9.07], [1.335, 9.302, 2.115], [1.956, 4.541, 1.027], [10.295, 1.421, 2.376], [9.665, 9.654, 0.841], [8.854, 6.764, 3.61], [2.138, 8.82, 9.435], [7.664, 8.165, 8.705], [5.236, 0.854, 1.423], [1.02, 3.459, 3.173], [2.953, 6.194, 10.252], [2.503, 2.845, 6.895], [7.144, 4.985, 7.549], [3.108, 10.587, 0.236], [4.895, 3.463, 1.36], [0.396, 1.065, 10.652], [2.624, 2.699, 9.855], [5.827, 7.524, 3.725], [0.428, 1.555, 6.229], [8.036, 7.765, 0.972], [6.13, 2.086, 3.772], [9.4, 3.658, 4.439], [0.839, 6.591, 3.135], [2.792, 7.058, 7.57], [5.169, 3.35, 6.609], [1.526, 0.251, 4.331], [4.874, 8.871, 1.166], [0.665, 7.656, 6.031], [0.176, 7.017, 8.571], [3.921, 1.318, 4.897], [1.918, 0.739, 8.295], [8.013, 3.386, 1.615], [7.0, 0.105, 6.229], [7.036, 9.746, 3.5], [7.834, 0.72, 1.028], [7.83, 10.661, 8.583], [8.729, 6.042, 9.65], [9.901, 9.584, 6.654], [2.548, 9.549, 6.671], [10.69, 3.776, 10.14], [1.939, 5.224, 5.494], [5.355, 7.526, 7.83], [4.513, 0.834, 7.29], [4.472, 6.005, 5.652], [9.034, 0.89, 4.616], [1.692, 4.772, 8.375], [10.272, 3.963, 7.183], [3.844, 3.875, 3.963], [7.491, 8.302, 5.787], [9.635, 5.42, 1.438], [0.294, 7.457, 0.331], [4.58, 4.663, 8.694], [9.359, 6.132, 6.198], [2.605, 1.878, 1.815], [9.798, 9.094, 3.563], [5.453, 6.867, 10.454], [2.643, 8.454, 4.213], [10.358, 9.593, 9.225], [7.969, 2.436, 9.83], [5.177, 9.166, 5.647], [6.711, 4.456, 10.096], [7.091, 4.804, 4.71]], "Si": [[2.187, 9.77, 3.421], [4.242, 10.296, 1.374], [6.422, 8.753, 4.623]], "Zr": [[1.065, 9.842, 0.176], [8.744, 10.679, 2.751], [3.573, 7.884, 5.83], [6.713, 6.343, 8.941], [8.984, 0.685, 6.771], [8.37, 4.849, 3.056], [4.207, 2.08, 3.013], [0.007, 2.05, 4.267], [9.461, 7.984, 5.299]]}}, "structure_relaxed_by_dft": {"cubic_cell_side_angstrom": 10.674, "positions_angstrom": {"Hf": [[5.22, 5.286, 3.82], [6.37, 9.421, 7.626], [1.07, 5.701, 10.139], [0.978, 8.753, 7.685], [2.309, 0.841, 6.111], [3.9, 7.78, 9.302], [0.547, 5.725, 6.868], [9.202, 7.977, 9.898], [10.123, 7.525, 2.188], [6.205, 7.45, 1.623], [8.671, 4.29, 10.591], [0.907, 2.687, 8.313], [3.841, 4.167, 10.596], [3.55, 4.496, 6.765], [3.783, 0.898, 9.156], [6.478, 2.341, 0.847], [9.032, 0.63, 9.984], [8.419, 4.29, 6.17], [6.181, 3.108, 8.337], [1.018, 2.632, 1.138], [5.92, 1.642, 5.633], [2.123, 5.139, 3.313]], "O": [[6.57, 5.568, 2.216], [3.583, 10.354, 2.869], [5.069, 2.334, 9.954], [3.783, 6.027, 2.641], [9.869, 1.541, 8.351], [7.616, 2.439, 6.753], [4.778, 9.715, 8.953], [1.326, 9.228, 2.078], [1.983, 4.536, 1.027], [10.261, 1.389, 2.28], [9.623, 9.664, 0.783], [8.817, 6.769, 3.591], [2.137, 8.796, 9.444], [7.612, 8.103, 8.651], [5.216, 0.848, 1.489], [0.918, 3.493, 3.085], [2.999, 6.144, 10.191], [2.524, 2.774, 6.893], [7.12, 4.807, 7.616], [3.108, 10.63, 0.225], [4.861, 3.501, 1.579], [0.415, 1.092, 10.531], [2.536, 2.725, 9.891], [5.757, 7.458, 3.728], [0.369, 1.575, 6.133], [8.05, 7.759, 0.974], [6.128, 2.112, 3.702], [9.34, 3.647, 4.436], [0.808, 6.566, 3.149], [2.733, 7.156, 7.585], [5.213, 3.412, 6.42], [1.491, 0.242, 4.252], [4.799, 8.829, 1.06], [0.678, 7.601, 5.997], [0.149, 6.972, 8.546], [3.99, 1.216, 5.052], [1.994, 0.762, 8.222], [8.042, 3.371, 1.639], [7.051, 0.027, 6.128], [6.977, 9.619, 3.397], [7.767, 0.717, 1.011], [7.847, 10.594, 8.529], [8.641, 6.015, 9.603], [9.928, 9.55, 6.607], [2.543, 9.581, 6.623], [10.639, 3.783, 10.096], [1.906, 5.172, 5.468], [5.301, 7.491, 7.817], [5.178, 1.231, 7.68], [4.424, 5.991, 5.584], [8.957, 0.888, 4.526], [1.687, 4.763, 8.324], [10.222, 3.933, 7.175], [3.74, 3.822, 4.059], [7.468, 8.23, 5.758], [9.589, 5.428, 1.396], [0.3, 7.436, 0.305], [4.542, 4.558, 8.611], [9.302, 6.113, 6.188], [2.585, 1.868, 1.878], [9.776, 9.074, 3.522], [5.474, 6.84, 10.448], [2.623, 8.391, 4.213], [10.354, 9.552, 9.169], [7.858, 2.409, 9.799], [5.169, 9.149, 5.65], [6.6, 4.409, 10.146], [7.068, 4.818, 4.694]], "Si": [[2.163, 9.683, 3.394], [4.22, 10.269, 1.371], [6.39, 8.692, 4.606]], "Zr": [[1.052, 9.831, 0.153], [8.696, 10.618, 2.683], [3.577, 7.853, 5.845], [6.647, 6.251, 8.899], [8.989, 0.672, 6.713], [8.363, 4.863, 3.048], [4.149, 2.028, 3.1], [10.607, 2.062, 4.155], [9.452, 7.953, 5.265]]}}, "run_times": ["melt and quench on the learned potential PET-MAD-S 1.6 (with VASP's single points, to correct its pressure), 6 runs (99 to 102 atoms): 3,005 to 9,600 s each on 4 vCPUs (AMD EPYC, Intel Xeon).", "r²SCAN+rVV10 relaxation in VASP, 6 runs (99 to 102 atoms): 366 to 2,588 s each on 16 vCPUs (AMD EPYC, Intel Xeon).", "r²SCAN response to a field in VASP, 4 runs (99 to 102 atoms): 2,023 to 4,869 s each on 16 vCPUs (AMD EPYC).", "r²SCAN+rVV10 force constants in VASP, 4 runs (99 to 102 atoms): 608 to 1,123 s each on 16 vCPUs (AMD EPYC).", "r²SCAN+rVV10 elastic constants in VASP, 6 runs (99 to 102 atoms): 1,065 to 5,858 s each on 16 vCPUs (AMD EPYC).", "HSE06 levels in VASP, 4 runs (99 to 102 atoms): 205 to 376 s each on 16 vCPUs (AMD EPYC).", "r²SCAN optical spectrum in VASP, 4 runs (99 to 102 atoms): 604 to 1,173 s each on 16 vCPUs (AMD EPYC)."]}